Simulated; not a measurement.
{"material": "amorphous Ca₀.₆Sr₀.₄O₁ on GaN", "family": "amorphous insulators on GaN and silicon carbide", "design": {"channel": "GaN", "host": "Ca", "guest": "Sr", "share": 0.4, "nitrogen": 0}, "what": "one periodic stack of amorphous Ca₀.₆Sr₀.₄O₁ and GaN(0001), with two interfaces", "formula": "Ca33Ga120Sr22H18N120O64", "method": "Quenched from the melt with the learned potential PET-MAD, and partly relaxed in r²SCAN with the channel's inner planes held. The barriers use this stack's line-up, HSE06 edges for the channel, and dielectric-dependent PBE0 edges for the vibrating glass. The channel is two mirrored halves, whose backs are capped with hydrogen and face each other across a gap.", "check_against_measurements": {"summary": "Barriers for holes were compared with 18 photoemission values from three groups, mostly of simple oxides on GaN. A change of insulator within one group's values was 0.63 eV off, against 1.03 eV for predicting no change, but among the metal oxides alone it was hardly better than predicting no change. Barriers for electrons failed the same check (1.6 eV off, no better than no change), and oxynitrides, the interface's own dipole and the other properties are unchecked.", "properties": {"barrier for holes": {"bar": "missed, with an error in a change of 0.63 eV, where 0.5 was allowed and predicting no change gives 1.03", "least_change_taken_as_resolved": "0.65 eV"}}, "failed": {"barrier for electrons": "an error in a change of 1.63 eV, against a bar of 0.50 and 1.60 for predicting no change"}}, "known_limit": "Against 12 measured cases on GaN and SiC, ten of this method's conduction edges were within about 0.8 eV, as often high as low. MgO's was about 3 eV too low, and that of an oxide of Al and Ti 1.5 eV too high. So a change in the barrier for electrons between insulators was no better than predicting none.", "caveats": ["By our own rule, a cell is partly crystallised if its cations' strongest Bragg peak is over half a perfect crystal's. Glassy ones have 0.15 to 0.4 of it, and some lie between.", "The hybrid's gaps of these glasses can miss those of real films by about 2 eV either way. Silica's is 9.9 eV against a measured 8.9 (Afanas'ev and Stesmans, 2000), and MgO's barriers on GaN are 2.3 eV for holes and 0.1 for electrons, against a measured 1.2 and 2.8 (Supardan and colleagues, 2019)."], "caution": "Some of these results are doubtful; see the notes after them.", "quench_ps": 13.8, "partly_crystallised": false, "strongest_bragg_peak_of_the_cations": 0.448, "barriers_ev": {"electrons": 0.568, "holes": 0.824}, "r2scan_gap_at_one_k_point_ev": 2.199, "largest_force_left_ev_angstrom": 0.367, "structure_from_learned_potential": {"lattice_angstrom": [[9.567, 5.524, 0.0], [-9.567, 5.524, 0.0], [0.0, 0.0, 51.778]], "sites_fractional": [["Ga", 0.0227, 0.5036, 0.5425], ["Ga", 0.17, 0.8341, 0.5441], ["Ga", 0.0116, 0.0129, 0.5455], ["Ga", 0.1773, 0.3357, 0.5429], ["Ga", 0.3579, 0.675, 0.5423], ["Ga", 0.3477, 0.171, 0.5438], ["Ga", 0.4992, 0.5044, 0.5347], ["Ga", 0.6694, 0.8331, 0.5345], ["Ga", 0.5013, 0.0035, 0.5426], ["Ga", 0.6843, 0.3545, 0.5427], ["Ga", 0.8437, 0.6773, 0.544], ["Ga", 0.8277, 0.1649, 0.5436], ["N", 0.1859, 0.6747, 0.5306], ["N", 0.335, 0.0003, 0.53], ["N", 0.1789, 0.1707, 0.5303], ["N", 0.3335, 0.5021, 0.5274], ["N", 0.5094, 0.8436, 0.5275], ["N", 0.5104, 0.342, 0.5294], ["N", 0.6727, 0.6672, 0.5285], ["N", 0.839, 0.0025, 0.5306], ["N", 0.6677, 0.1759, 0.5305], ["N", 0.856, 0.5161, 0.53], ["N", 0.0066, 0.8436, 0.5308], ["N", 0.0028, 0.3265, 0.5304], ["Ga", 0.1689, 0.6684, 0.4926], ["Ga", 0.3326, 0.9994, 0.4925], ["Ga", 0.1684, 0.1668, 0.4927], ["Ga", 0.3307, 0.4998, 0.4903], ["Ga", 0.4986, 0.8345, 0.4904], ["Ga", 0.5007, 0.3315, 0.4913], ["Ga", 0.6692, 0.6664, 0.49], ["Ga", 0.8374, 0.0034, 0.4917], ["Ga", 0.6666, 0.1677, 0.4925], ["Ga", 0.837, 0.5026, 0.4924], ["Ga", 0.0017, 0.8355, 0.493], ["Ga", 0.0002, 0.3325, 0.4925], ["N", 0.0, 0.5, 0.4794], ["N", 0.1667, 0.8333, 0.4794], ["N", 0.0, 0.0, 0.4794], ["N", 0.1667, 0.3333, 0.4794], ["N", 0.3333, 0.6667, 0.4794], ["N", 0.3333, 0.1667, 0.4794], ["N", 0.5, 0.5, 0.4794], ["N", 0.6667, 0.8333, 0.4794], ["N", 0.5, 0.0, 0.4794], ["N", 0.6667, 0.3333, 0.4794], ["N", 0.8333, 0.6667, 0.4794], ["N", 0.8333, 0.1667, 0.4794], ["Ga", 0.0, 0.5, 0.4416], ["Ga", 0.1667, 0.8333, 0.4416], ["Ga", 0.0, 0.0, 0.4416], ["Ga", 0.1667, 0.3333, 0.4416], ["Ga", 0.3333, 0.6667, 0.4416], ["Ga", 0.3333, 0.1667, 0.4416], ["Ga", 0.5, 0.5, 0.4416], ["Ga", 0.6667, 0.8333, 0.4416], ["Ga", 0.5, 0.0, 0.4416], ["Ga", 0.6667, 0.3333, 0.4416], ["Ga", 0.8333, 0.6667, 0.4416], ["Ga", 0.8333, 0.1667, 0.4416], ["N", 0.1667, 0.6667, 0.4292], ["N", 0.3333, 1.0, 0.4292], ["N", 0.1667, 0.1667, 0.4292], ["N", 0.3333, 0.5, 0.4292], ["N", 0.5, 0.8333, 0.4292], ["N", 0.5, 0.3333, 0.4292], ["N", 0.6667, 0.6667, 0.4292], ["N", 0.8333, 1.0, 0.4292], ["N", 0.6667, 0.1667, 0.4292], ["N", 0.8333, 0.5, 0.4292], ["N", 0.0, 0.8333, 0.4292], ["N", 1.0, 0.3333, 0.4292], ["Ga", 0.1667, 0.6667, 0.3914], ["Ga", 0.3333, 1.0, 0.3914], ["Ga", 0.1667, 0.1667, 0.3914], ["Ga", 0.3333, 0.5, 0.3914], ["Ga", 0.5, 0.8333, 0.3914], ["Ga", 0.5, 0.3333, 0.3914], ["Ga", 0.6667, 0.6667, 0.3914], ["Ga", 0.8333, 1.0, 0.3914], ["Ga", 0.6667, 0.1667, 0.3914], ["Ga", 0.8333, 0.5, 0.3914], ["Ga", 0.0, 0.8333, 0.3914], ["Ga", 1.0, 0.3333, 0.3914], ["N", 0.0, 0.5, 0.379], ["N", 0.1667, 0.8333, 0.379], ["N", 0.0, 0.0, 0.379], ["N", 0.1667, 0.3333, 0.379], ["N", 0.3333, 0.6667, 0.379], ["N", 0.3333, 0.1667, 0.379], ["N", 0.5, 0.5, 0.379], ["N", 0.6667, 0.8333, 0.379], ["N", 0.5, 0.0, 0.379], ["N", 0.6667, 0.3333, 0.379], ["N", 0.8333, 0.6667, 0.379], ["N", 0.8333, 0.1667, 0.379], ["Ga", 0.0, 0.5, 0.3412], ["Ga", 0.1667, 0.8333, 0.3412], ["Ga", 0.0, 0.0, 0.3412], ["Ga", 0.1667, 0.3333, 0.3412], ["Ga", 0.3333, 0.6667, 0.3412], ["Ga", 0.3333, 0.1667, 0.3412], ["Ga", 0.5, 0.5, 0.3412], ["Ga", 0.6667, 0.8333, 0.3412], ["Ga", 0.5, 0.0, 0.3412], ["Ga", 0.6667, 0.3333, 0.3412], ["Ga", 0.8333, 0.6667, 0.3412], ["Ga", 0.8333, 0.1667, 0.3412], ["N", 0.1667, 0.6667, 0.3289], ["N", 0.3333, 1.0, 0.3289], ["N", 0.1667, 0.1667, 0.3289], ["N", 0.3333, 0.5, 0.3289], ["N", 0.5, 0.8333, 0.3289], ["N", 0.5, 0.3333, 0.3289], ["N", 0.6667, 0.6667, 0.3289], ["N", 0.8333, 1.0, 0.3289], ["N", 0.6667, 0.1667, 0.3289], ["N", 0.8333, 0.5, 0.3289], ["N", 0.0, 0.8333, 0.3289], ["N", 1.0, 0.3333, 0.3289], ["H", 0.3333, 1.0, 0.3092], ["H", 0.1667, 0.1667, 0.3092], ["H", 0.3333, 0.5, 0.3092], ["H", 0.5, 0.8333, 0.3092], ["H", 0.6667, 0.6667, 0.3092], ["H", 0.6667, 0.1667, 0.3092], ["H", 0.8333, 0.5, 0.3092], ["H", 0.0, 0.8333, 0.3092], ["H", 1.0, 0.3333, 0.3092], ["Ga", 0.9934, 0.4887, 0.9995], ["Ga", 0.1596, 0.8278, 0.0087], ["Ga", 0.9975, 0.0077, 0.9973], ["Ga", 0.1696, 0.3356, 0.9967], ["Ga", 0.3291, 0.6796, 0.9977], ["Ga", 0.3256, 0.1554, 0.9971], ["Ga", 0.4992, 0.5029, 0.0067], ["Ga", 0.6627, 0.8252, 0.9986], ["Ga", 0.4988, 0.0013, 0.0058], ["Ga", 0.6597, 0.3424, 0.9974], ["Ga", 0.8419, 0.6696, 0.9993], ["Ga", 0.8153, 0.1571, 0.9965], ["N", 0.158, 0.6591, 0.0136], ["N", 0.3298, 0.995, 0.0143], ["N", 0.1683, 0.169, 0.0109], ["N", 0.3326, 0.5103, 0.0111], ["N", 0.5001, 0.8344, 0.0124], ["N", 0.4882, 0.3282, 0.0121], ["N", 0.6719, 0.6643, 0.0133], ["N", 0.8248, 0.9959, 0.0113], ["N", 0.6599, 0.1744, 0.012], ["N", 0.831, 0.4981, 0.0121], ["N", 0.9997, 0.8423, 0.0134], ["N", 0.9944, 0.3209, 0.011], ["Ga", 0.1654, 0.663, 0.0511], ["Ga", 0.3338, 0.0016, 0.052], ["Ga", 0.1667, 0.167, 0.0488], ["Ga", 0.3305, 0.5004, 0.05], ["Ga", 0.5004, 0.8319, 0.0504], ["Ga", 0.4989, 0.3306, 0.0502], ["Ga", 0.6693, 0.6682, 0.0509], ["Ga", 0.8326, 0.0003, 0.0489], ["Ga", 0.669, 0.17, 0.0501], ["Ga", 0.8332, 0.4997, 0.0495], ["Ga", 0.9973, 0.8351, 0.051], ["Ga", 0.9991, 0.3303, 0.0488], ["N", 0.0, 0.5, 0.0625], ["N", 0.1667, 0.8333, 0.0625], ["N", 0.0, 0.0, 0.0625], ["N", 0.1667, 0.3333, 0.0625], ["N", 0.3333, 0.6667, 0.0625], ["N", 0.3333, 0.1667, 0.0625], ["N", 0.5, 0.5, 0.0625], ["N", 0.6667, 0.8333, 0.0625], ["N", 0.5, 0.0, 0.0625], ["N", 0.6667, 0.3333, 0.0625], ["N", 0.8333, 0.6667, 0.0625], ["N", 0.8333, 0.1667, 0.0625], ["Ga", 0.0, 0.5, 0.1003], ["Ga", 0.1667, 0.8333, 0.1003], ["Ga", 0.0, 0.0, 0.1003], ["Ga", 0.1667, 0.3333, 0.1003], ["Ga", 0.3333, 0.6667, 0.1003], ["Ga", 0.3333, 0.1667, 0.1003], ["Ga", 0.5, 0.5, 0.1003], ["Ga", 0.6667, 0.8333, 0.1003], ["Ga", 0.5, 0.0, 0.1003], ["Ga", 0.6667, 0.3333, 0.1003], ["Ga", 0.8333, 0.6667, 0.1003], ["Ga", 0.8333, 0.1667, 0.1003], ["N", 0.1667, 0.6667, 0.1127], ["N", 0.3333, 1.0, 0.1127], ["N", 0.1667, 0.1667, 0.1127], ["N", 0.3333, 0.5, 0.1127], ["N", 0.5, 0.8333, 0.1127], ["N", 0.5, 0.3333, 0.1127], ["N", 0.6667, 0.6667, 0.1127], ["N", 0.8333, 1.0, 0.1127], ["N", 0.6667, 0.1667, 0.1127], ["N", 0.8333, 0.5, 0.1127], ["N", 0.0, 0.8333, 0.1127], ["N", 1.0, 0.3333, 0.1127], ["Ga", 0.1667, 0.6667, 0.1505], ["Ga", 0.3333, 1.0, 0.1505], ["Ga", 0.1667, 0.1667, 0.1505], ["Ga", 0.3333, 0.5, 0.1505], ["Ga", 0.5, 0.8333, 0.1505], ["Ga", 0.5, 0.3333, 0.1505], ["Ga", 0.6667, 0.6667, 0.1505], ["Ga", 0.8333, 1.0, 0.1505], ["Ga", 0.6667, 0.1667, 0.1505], ["Ga", 0.8333, 0.5, 0.1505], ["Ga", 0.0, 0.8333, 0.1505], ["Ga", 1.0, 0.3333, 0.1505], ["N", 0.0, 0.5, 0.1628], ["N", 0.1667, 0.8333, 0.1628], ["N", 0.0, 0.0, 0.1628], ["N", 0.1667, 0.3333, 0.1628], ["N", 0.3333, 0.6667, 0.1628], ["N", 0.3333, 0.1667, 0.1628], ["N", 0.5, 0.5, 0.1628], ["N", 0.6667, 0.8333, 0.1628], ["N", 0.5, 0.0, 0.1628], ["N", 0.6667, 0.3333, 0.1628], ["N", 0.8333, 0.6667, 0.1628], ["N", 0.8333, 0.1667, 0.1628], ["Ga", 0.0, 0.5, 0.2006], ["Ga", 0.1667, 0.8333, 0.2006], ["Ga", 0.0, 0.0, 0.2006], ["Ga", 0.1667, 0.3333, 0.2006], ["Ga", 0.3333, 0.6667, 0.2006], ["Ga", 0.3333, 0.1667, 0.2006], ["Ga", 0.5, 0.5, 0.2006], ["Ga", 0.6667, 0.8333, 0.2006], ["Ga", 0.5, 0.0, 0.2006], ["Ga", 0.6667, 0.3333, 0.2006], ["Ga", 0.8333, 0.6667, 0.2006], ["Ga", 0.8333, 0.1667, 0.2006], ["N", 0.1667, 0.6667, 0.213], ["N", 0.3333, 1.0, 0.213], ["N", 0.1667, 0.1667, 0.213], ["N", 0.3333, 0.5, 0.213], ["N", 0.5, 0.8333, 0.213], ["N", 0.5, 0.3333, 0.213], ["N", 0.6667, 0.6667, 0.213], ["N", 0.8333, 1.0, 0.213], ["N", 0.6667, 0.1667, 0.213], ["N", 0.8333, 0.5, 0.213], ["N", 0.0, 0.8333, 0.213], ["N", 1.0, 0.3333, 0.213], ["H", 0.3333, 1.0, 0.2327], ["H", 0.1667, 0.1667, 0.2327], ["H", 0.3333, 0.5, 0.2327], ["H", 0.5, 0.8333, 0.2327], ["H", 0.6667, 0.6667, 0.2327], ["H", 0.6667, 0.1667, 0.2327], ["H", 0.8333, 0.5, 0.2327], ["H", 0.0, 0.8333, 0.2327], ["H", 1.0, 0.3333, 0.2327], ["O", 0.2225, 0.021, 0.6314], ["Sr", 0.7699, 0.3199, 0.7706], ["O", 0.822, 0.708, 0.5783], ["Ca", 0.2655, 0.7151, 0.7082], ["O", 0.4428, 0.8882, 0.8519], ["O", 0.466, 0.291, 0.908], ["Sr", 0.6337, 0.8939, 0.5972], ["Ca", 0.2028, 0.8706, 0.9459], ["O", 0.2683, 0.3703, 0.6332], ["Ca", 0.4821, 0.4721, 0.6568], ["Sr", 0.8079, 0.156, 0.658], ["O", 0.6373, 0.3785, 0.9637], ["Ca", 0.327, 0.1943, 0.874], ["Ca", 0.1745, 0.1623, 0.6636], ["O", 0.3772, 0.929, 0.92], ["O", 0.9809, 0.5064, 0.7943], ["O", 0.5354, 0.2045, 0.7422], ["Ca", 0.3495, 0.3958, 0.8256], ["Sr", 0.5275, 0.163, 0.9367], ["Ca", 0.6231, 0.3916, 0.7119], ["O", 0.3993, 0.1829, 0.5777], ["O", 0.9278, 0.7094, 0.6365], ["Sr", 0.471, 0.0547, 0.821], ["Ca", 0.1416, 0.6343, 0.766], ["O", 0.4881, 0.6318, 0.8343], ["Ca", 0.615, 0.6933, 0.7106], ["O", 0.9043, 0.7051, 0.9661], ["O", 0.2477, 0.8191, 0.7986], ["O", 0.0249, 0.0551, 0.5807], ["Sr", 0.856, 0.5163, 0.9409], ["O", 0.0678, 0.6148, 0.6843], ["Ca", 0.9176, 0.8237, 0.8794], ["Sr", 0.6223, 0.0707, 0.7171], ["Ca", 0.7836, 0.6448, 0.7636], ["O", 0.6279, 0.4874, 0.792], ["O", 0.3897, 0.6129, 0.6877], ["O", 0.5783, 0.0289, 0.6345], ["O", 0.5952, 0.3703, 0.6347], ["O", 0.3828, 0.2666, 0.685], ["O", 0.0726, 0.4937, 0.5764], ["Sr", 0.9384, 0.5211, 0.8806], ["O", 0.2048, 0.294, 0.8593], ["O", 0.3302, 0.092, 0.965], ["O", 0.6266, 0.7586, 0.9658], ["Sr", 0.2513, 0.8394, 0.8811], ["Ca", 0.2182, 0.4689, 0.882], ["Ca", 0.9148, 0.0198, 0.712], ["O", 0.831, 0.8991, 0.846], ["Sr", 0.6146, 0.8262, 0.8675], ["O", 0.8333, 0.6076, 0.848], ["Ca", 0.1449, 0.927, 0.7725], ["Sr", 0.6178, 0.2025, 0.5988], ["Ca", 0.004, 0.8716, 0.6015], ["O", 0.1751, 0.4894, 0.738], ["O", 0.0289, 0.4077, 0.9082], ["O", 0.719, 0.9249, 0.685], ["O", 0.7523, 0.1285, 0.9629], ["O", 0.1697, 0.8111, 0.7383], ["O", 0.8157, 0.807, 0.7326], ["O", 0.0498, 0.2544, 0.685], ["Ca", 0.7918, 0.7819, 0.6583], ["Ca", 0.0271, 0.6923, 0.8202], ["O", 0.1332, 0.5829, 0.8524], ["O", 0.7187, 0.2405, 0.8163], ["Ca", 0.6625, 0.3994, 0.828], ["O", 0.7039, 0.5878, 0.6827], ["O", 0.136, 0.2941, 0.8031], ["O", 0.9984, 0.4692, 0.965], ["O", 0.8632, 0.1813, 0.7405], ["Ca", 0.301, 0.4144, 0.7123], ["Sr", 0.9527, 0.7201, 0.7109], ["Sr", 0.9807, 0.351, 0.8248], ["O", 0.0167, 0.7166, 0.9086], ["Sr", 0.6106, 0.5365, 0.5982], ["O", 0.1374, 0.8094, 0.5792], ["O", 0.2797, 0.7173, 0.6307], ["O", 0.488, 0.9645, 0.5769], ["Sr", 0.436, 0.4275, 0.9383], ["O", 0.833, 0.5037, 0.7371], ["O", 0.0577, 0.9496, 0.6862], ["Ca", 0.8046, 0.4774, 0.6565], ["O", 0.4648, 0.6724, 0.5715], ["Sr", 0.0596, 0.0685, 0.8327], ["Sr", 0.2907, 0.0582, 0.7165], ["Sr", 0.9696, 0.213, 0.9406], ["O", 0.7166, 0.4125, 0.5764], ["Ca", 0.1886, 0.5388, 0.9411], ["O", 0.9247, 0.3706, 0.6308], ["Ca", 0.322, 0.91, 0.6056], ["Ca", 0.2878, 0.5583, 0.5994], ["Sr", 0.5129, 0.8156, 0.9331], ["O", 0.9438, 0.8012, 0.7943], ["O", 0.2134, 0.1572, 0.7525], ["Sr", 0.9423, 0.567, 0.5992], ["O", 0.5062, 0.4864, 0.733], ["Ca", 0.3317, 0.7059, 0.8271], ["O", 0.208, 0.364, 0.9619], ["O", 0.795, 0.1412, 0.5787], ["Sr", 0.9548, 0.3876, 0.7124], ["O", 0.1458, 0.9671, 0.8639], ["O", 0.3973, 0.9377, 0.6892], ["Ca", 0.2514, 0.2044, 0.6018], ["O", 0.2215, 0.3559, 0.5773], ["O", 0.3713, 0.5845, 0.9143], ["O", 0.4313, 0.2444, 0.8336], ["O", 0.988, 0.0254, 0.9627], ["O", 0.6041, 0.7094, 0.6319], ["O", 0.3111, 0.7398, 0.9656], ["Ca", 0.7353, 0.7107, 0.8213], ["Ca", 0.1394, 0.8216, 0.6577], ["Ca", 0.9997, 0.2803, 0.5949], ["O", 0.7087, 0.2671, 0.6849], ["Ca", 0.4516, 0.3297, 0.7641], ["O", 0.7533, 0.8447, 0.9056], ["Ca", 0.0864, 0.2661, 0.7618], ["Ca", 0.4868, 0.8179, 0.658], ["Sr", 0.1522, 0.4864, 0.656], ["Ca", 0.8287, 0.8313, 0.9444], ["Ca", 0.491, 0.156, 0.6599]]}, "structure_after_r2scan": {"lattice_angstrom": [[9.567, 5.524, 0.0], [-9.567, 5.524, 0.0], [0.0, 0.0, 51.778]], "sites_fractional": [["Ga", 0.019, 0.5002, 0.5431], ["Ga", 0.1659, 0.8313, 0.5442], ["Ga", 0.009, 0.0111, 0.5452], ["Ga", 0.1754, 0.3341, 0.5431], ["Ga", 0.3542, 0.6729, 0.5426], ["Ga", 0.3441, 0.1679, 0.5438], ["Ga", 0.4967, 0.5006, 0.5341], ["Ga", 0.6691, 0.8325, 0.5346], ["Ga", 0.4971, 0.0003, 0.5426], ["Ga", 0.681, 0.3517, 0.5428], ["Ga", 0.8397, 0.6752, 0.5438], ["Ga", 0.8246, 0.1617, 0.5439], ["N", 0.182, 0.6715, 0.5309], ["N", 0.3312, 0.9974, 0.5298], ["N", 0.1766, 0.1693, 0.5302], ["N", 0.3319, 0.5009, 0.5275], ["N", 0.5076, 0.8411, 0.5277], ["N", 0.5076, 0.3386, 0.5292], ["N", 0.6692, 0.6652, 0.5283], ["N", 0.8376, 0.0015, 0.5302], ["N", 0.6651, 0.1732, 0.5306], ["N", 0.853, 0.5137, 0.5303], ["N", 0.0033, 0.8412, 0.5306], ["N", 0.0003, 0.3245, 0.5305], ["Ga", 0.1684, 0.668, 0.4929], ["Ga", 0.332, 0.999, 0.4925], ["Ga", 0.1682, 0.1668, 0.4928], ["Ga", 0.3302, 0.4997, 0.4905], ["Ga", 0.4986, 0.8345, 0.4907], ["Ga", 0.5005, 0.3308, 0.4913], ["Ga", 0.669, 0.6664, 0.4901], ["Ga", 0.8374, 0.0035, 0.4918], ["Ga", 0.6663, 0.1674, 0.4927], ["Ga", 0.8371, 0.5025, 0.4927], ["Ga", 0.0014, 0.8354, 0.493], ["Ga", 0.9999, 0.3321, 0.4927], ["N", 0.0, 0.5, 0.4794], ["N", 0.1667, 0.8333, 0.4794], ["N", 0.0, 0.0, 0.4794], ["N", 0.1667, 0.3333, 0.4794], ["N", 0.3333, 0.6667, 0.4794], ["N", 0.3333, 0.1667, 0.4794], ["N", 0.5, 0.5, 0.4794], ["N", 0.6667, 0.8333, 0.4794], ["N", 0.5, 0.0, 0.4794], ["N", 0.6667, 0.3333, 0.4794], ["N", 0.8333, 0.6667, 0.4794], ["N", 0.8333, 0.1667, 0.4794], ["Ga", 0.0, 0.5, 0.4416], ["Ga", 0.1667, 0.8333, 0.4416], ["Ga", 0.0, 0.0, 0.4416], ["Ga", 0.1667, 0.3333, 0.4416], ["Ga", 0.3333, 0.6667, 0.4416], ["Ga", 0.3333, 0.1667, 0.4416], ["Ga", 0.5, 0.5, 0.4416], ["Ga", 0.6667, 0.8333, 0.4416], ["Ga", 0.5, 0.0, 0.4416], ["Ga", 0.6667, 0.3333, 0.4416], ["Ga", 0.8333, 0.6667, 0.4416], ["Ga", 0.8333, 0.1667, 0.4416], ["N", 0.1667, 0.6667, 0.4292], ["N", 0.3333, 1.0, 0.4292], ["N", 0.1667, 0.1667, 0.4292], ["N", 0.3333, 0.5, 0.4292], ["N", 0.5, 0.8333, 0.4292], ["N", 0.5, 0.3333, 0.4292], ["N", 0.6667, 0.6667, 0.4292], ["N", 0.8333, 1.0, 0.4292], ["N", 0.6667, 0.1667, 0.4292], ["N", 0.8333, 0.5, 0.4292], ["N", 0.0, 0.8333, 0.4292], ["N", 1.0, 0.3333, 0.4292], ["Ga", 0.1667, 0.6667, 0.3914], ["Ga", 0.3333, 1.0, 0.3914], ["Ga", 0.1667, 0.1667, 0.3914], ["Ga", 0.3333, 0.5, 0.3914], ["Ga", 0.5, 0.8333, 0.3914], ["Ga", 0.5, 0.3333, 0.3914], ["Ga", 0.6667, 0.6667, 0.3914], ["Ga", 0.8333, 1.0, 0.3914], ["Ga", 0.6667, 0.1667, 0.3914], ["Ga", 0.8333, 0.5, 0.3914], ["Ga", 0.0, 0.8333, 0.3914], ["Ga", 1.0, 0.3333, 0.3914], ["N", 0.0, 0.5, 0.379], ["N", 0.1667, 0.8333, 0.379], ["N", 0.0, 0.0, 0.379], ["N", 0.1667, 0.3333, 0.379], ["N", 0.3333, 0.6667, 0.379], ["N", 0.3333, 0.1667, 0.379], ["N", 0.5, 0.5, 0.379], ["N", 0.6667, 0.8333, 0.379], ["N", 0.5, 0.0, 0.379], ["N", 0.6667, 0.3333, 0.379], ["N", 0.8333, 0.6667, 0.379], ["N", 0.8333, 0.1667, 0.379], ["Ga", 0.0, 0.5, 0.3412], ["Ga", 0.1667, 0.8333, 0.3412], ["Ga", 0.0, 0.0, 0.3412], ["Ga", 0.1667, 0.3333, 0.3412], ["Ga", 0.3333, 0.6667, 0.3412], ["Ga", 0.3333, 0.1667, 0.3412], ["Ga", 0.5, 0.5, 0.3412], ["Ga", 0.6667, 0.8333, 0.3412], ["Ga", 0.5, 0.0, 0.3412], ["Ga", 0.6667, 0.3333, 0.3412], ["Ga", 0.8333, 0.6667, 0.3412], ["Ga", 0.8333, 0.1667, 0.3412], ["N", 0.1667, 0.6667, 0.3289], ["N", 0.3333, 1.0, 0.3289], ["N", 0.1667, 0.1667, 0.3289], ["N", 0.3333, 0.5, 0.3289], ["N", 0.5, 0.8333, 0.3289], ["N", 0.5, 0.3333, 0.3289], ["N", 0.6667, 0.6667, 0.3289], ["N", 0.8333, 1.0, 0.3289], ["N", 0.6667, 0.1667, 0.3289], ["N", 0.8333, 0.5, 0.3289], ["N", 0.0, 0.8333, 0.3289], ["N", 1.0, 0.3333, 0.3289], ["H", 0.3333, 1.0, 0.3092], ["H", 0.1667, 0.1667, 0.3092], ["H", 0.3333, 0.5, 0.3092], ["H", 0.5, 0.8333, 0.3092], ["H", 0.6667, 0.6667, 0.3092], ["H", 0.6667, 0.1667, 0.3092], ["H", 0.8333, 0.5, 0.3092], ["H", 0.0, 0.8333, 0.3092], ["H", 1.0, 0.3333, 0.3092], ["Ga", 0.9929, 0.4878, 0.9998], ["Ga", 0.1673, 0.8291, 0.0071], ["Ga", 0.9989, 0.0029, 0.9958], ["Ga", 0.1708, 0.3379, 0.9963], ["Ga", 0.33, 0.6745, 0.998], ["Ga", 0.3229, 0.1549, 0.9983], ["Ga", 0.5005, 0.502, 0.0055], ["Ga", 0.6578, 0.8212, 0.9983], ["Ga", 0.5011, 0.9998, 0.006], ["Ga", 0.6583, 0.3362, 0.9973], ["Ga", 0.8421, 0.6679, 0.999], ["Ga", 0.8176, 0.1528, 0.997], ["N", 0.159, 0.658, 0.0136], ["N", 0.334, 0.9968, 0.0146], ["N", 0.1642, 0.1682, 0.0107], ["N", 0.3338, 0.5074, 0.0113], ["N", 0.4992, 0.8322, 0.0129], ["N", 0.4886, 0.327, 0.012], ["N", 0.6724, 0.6635, 0.013], ["N", 0.8264, 0.9901, 0.0109], ["N", 0.6633, 0.172, 0.0121], ["N", 0.829, 0.4958, 0.012], ["N", 0.0041, 0.8398, 0.0124], ["N", 0.9951, 0.32, 0.011], ["Ga", 0.1653, 0.6634, 0.0509], ["Ga", 0.3339, 0.0013, 0.0519], ["Ga", 0.1653, 0.167, 0.0486], ["Ga", 0.331, 0.5001, 0.0498], ["Ga", 0.5004, 0.8317, 0.0505], ["Ga", 0.4988, 0.3309, 0.05], ["Ga", 0.6692, 0.6679, 0.0505], ["Ga", 0.833, 0.999, 0.0486], ["Ga", 0.6692, 0.1699, 0.0501], ["Ga", 0.8329, 0.4996, 0.0494], ["Ga", 0.9985, 0.8351, 0.0502], ["Ga", 0.9994, 0.3301, 0.0488], ["N", 0.0, 0.5, 0.0625], ["N", 0.1667, 0.8333, 0.0625], ["N", 0.0, 0.0, 0.0625], ["N", 0.1667, 0.3333, 0.0625], ["N", 0.3333, 0.6667, 0.0625], ["N", 0.3333, 0.1667, 0.0625], ["N", 0.5, 0.5, 0.0625], ["N", 0.6667, 0.8333, 0.0625], ["N", 0.5, 0.0, 0.0625], ["N", 0.6667, 0.3333, 0.0625], ["N", 0.8333, 0.6667, 0.0625], ["N", 0.8333, 0.1667, 0.0625], ["Ga", 0.0, 0.5, 0.1003], ["Ga", 0.1667, 0.8333, 0.1003], ["Ga", 0.0, 0.0, 0.1003], ["Ga", 0.1667, 0.3333, 0.1003], ["Ga", 0.3333, 0.6667, 0.1003], ["Ga", 0.3333, 0.1667, 0.1003], ["Ga", 0.5, 0.5, 0.1003], ["Ga", 0.6667, 0.8333, 0.1003], ["Ga", 0.5, 0.0, 0.1003], ["Ga", 0.6667, 0.3333, 0.1003], ["Ga", 0.8333, 0.6667, 0.1003], ["Ga", 0.8333, 0.1667, 0.1003], ["N", 0.1667, 0.6667, 0.1127], ["N", 0.3333, 1.0, 0.1127], ["N", 0.1667, 0.1667, 0.1127], ["N", 0.3333, 0.5, 0.1127], ["N", 0.5, 0.8333, 0.1127], ["N", 0.5, 0.3333, 0.1127], ["N", 0.6667, 0.6667, 0.1127], ["N", 0.8333, 1.0, 0.1127], ["N", 0.6667, 0.1667, 0.1127], ["N", 0.8333, 0.5, 0.1127], ["N", 0.0, 0.8333, 0.1127], ["N", 1.0, 0.3333, 0.1127], ["Ga", 0.1667, 0.6667, 0.1505], ["Ga", 0.3333, 1.0, 0.1505], ["Ga", 0.1667, 0.1667, 0.1505], ["Ga", 0.3333, 0.5, 0.1505], ["Ga", 0.5, 0.8333, 0.1505], ["Ga", 0.5, 0.3333, 0.1505], ["Ga", 0.6667, 0.6667, 0.1505], ["Ga", 0.8333, 1.0, 0.1505], ["Ga", 0.6667, 0.1667, 0.1505], ["Ga", 0.8333, 0.5, 0.1505], ["Ga", 0.0, 0.8333, 0.1505], ["Ga", 1.0, 0.3333, 0.1505], ["N", 0.0, 0.5, 0.1628], ["N", 0.1667, 0.8333, 0.1628], ["N", 0.0, 0.0, 0.1628], ["N", 0.1667, 0.3333, 0.1628], ["N", 0.3333, 0.6667, 0.1628], ["N", 0.3333, 0.1667, 0.1628], ["N", 0.5, 0.5, 0.1628], ["N", 0.6667, 0.8333, 0.1628], ["N", 0.5, 0.0, 0.1628], ["N", 0.6667, 0.3333, 0.1628], ["N", 0.8333, 0.6667, 0.1628], ["N", 0.8333, 0.1667, 0.1628], ["Ga", 0.0, 0.5, 0.2006], ["Ga", 0.1667, 0.8333, 0.2006], ["Ga", 0.0, 0.0, 0.2006], ["Ga", 0.1667, 0.3333, 0.2006], ["Ga", 0.3333, 0.6667, 0.2006], ["Ga", 0.3333, 0.1667, 0.2006], ["Ga", 0.5, 0.5, 0.2006], ["Ga", 0.6667, 0.8333, 0.2006], ["Ga", 0.5, 0.0, 0.2006], ["Ga", 0.6667, 0.3333, 0.2006], ["Ga", 0.8333, 0.6667, 0.2006], ["Ga", 0.8333, 0.1667, 0.2006], ["N", 0.1667, 0.6667, 0.213], ["N", 0.3333, 1.0, 0.213], ["N", 0.1667, 0.1667, 0.213], ["N", 0.3333, 0.5, 0.213], ["N", 0.5, 0.8333, 0.213], ["N", 0.5, 0.3333, 0.213], ["N", 0.6667, 0.6667, 0.213], ["N", 0.8333, 1.0, 0.213], ["N", 0.6667, 0.1667, 0.213], ["N", 0.8333, 0.5, 0.213], ["N", 0.0, 0.8333, 0.213], ["N", 1.0, 0.3333, 0.213], ["H", 0.3333, 1.0, 0.2327], ["H", 0.1667, 0.1667, 0.2327], ["H", 0.3333, 0.5, 0.2327], ["H", 0.5, 0.8333, 0.2327], ["H", 0.6667, 0.6667, 0.2327], ["H", 0.6667, 0.1667, 0.2327], ["H", 0.8333, 0.5, 0.2327], ["H", 0.0, 0.8333, 0.2327], ["H", 1.0, 0.3333, 0.2327], ["O", 0.2039, 0.0096, 0.6319], ["Sr", 0.707, 0.2935, 0.7709], ["O", 0.8109, 0.704, 0.5777], ["Ca", 0.2145, 0.6879, 0.7078], ["O", 0.3779, 0.8441, 0.8519], ["O", 0.409, 0.2959, 0.9075], ["Sr", 0.6128, 0.8833, 0.5974], ["Ca", 0.1399, 0.8823, 0.9452], ["O", 0.2155, 0.3446, 0.6327], ["Ca", 0.4386, 0.4542, 0.656], ["Sr", 0.7629, 0.1365, 0.6578], ["O", 0.6266, 0.3529, 0.9633], ["Ca", 0.2621, 0.1684, 0.8754], ["Ca", 0.1285, 0.1437, 0.6631], ["O", 0.3221, 0.922, 0.9204], ["O", 0.9328, 0.4573, 0.7923], ["O", 0.477, 0.1751, 0.7398], ["Ca", 0.2765, 0.3477, 0.825], ["Sr", 0.4649, 0.163, 0.9347], ["Ca", 0.5706, 0.3655, 0.7102], ["O", 0.3903, 0.1786, 0.5777], ["O", 0.8903, 0.6931, 0.6355], ["Sr", 0.4057, 0.0147, 0.8215], ["Ca", 0.0808, 0.6046, 0.7643], ["O", 0.4147, 0.5815, 0.8338], ["Ca", 0.5676, 0.6732, 0.7086], ["O", 0.8876, 0.6967, 0.9649], ["O", 0.1786, 0.7829, 0.7982], ["O", 0.0209, 0.0508, 0.5804], ["Sr", 0.8402, 0.4985, 0.9408], ["O", 0.0178, 0.5901, 0.6836], ["Ca", 0.8519, 0.778, 0.8797], ["Sr", 0.5711, 0.0474, 0.7157], ["Ca", 0.7016, 0.6033, 0.7606], ["O", 0.5677, 0.4337, 0.7905], ["O", 0.3421, 0.5871, 0.6871], ["O", 0.5351, 0.0069, 0.6335], ["O", 0.5499, 0.3511, 0.6335], ["O", 0.3373, 0.2478, 0.6845], ["O", 0.061, 0.4848, 0.5772], ["Sr", 0.882, 0.4842, 0.8795], ["O", 0.1353, 0.2609, 0.8597], ["O", 0.294, 0.0744, 0.9669], ["O", 0.5991, 0.7419, 0.9662], ["Sr", 0.1943, 0.8103, 0.8824], ["Ca", 0.1708, 0.4518, 0.8801], ["Ca", 0.8668, 0.9984, 0.7111], ["O", 0.7606, 0.8473, 0.8468], ["Sr", 0.5345, 0.7609, 0.8694], ["O", 0.7704, 0.5615, 0.8471], ["Ca", 0.0689, 0.8867, 0.7717], ["Sr", 0.6073, 0.1968, 0.5991], ["Ca", 0.9906, 0.864, 0.6012], ["O", 0.1251, 0.4675, 0.7369], ["O", 0.9982, 0.3996, 0.9094], ["O", 0.6689, 0.901, 0.6837], ["O", 0.7584, 0.1037, 0.9637], ["O", 0.1137, 0.7858, 0.7374], ["O", 0.7653, 0.7836, 0.7311], ["O", 0.9972, 0.2292, 0.6836], ["Ca", 0.7546, 0.763, 0.6576], ["Ca", 0.9567, 0.6377, 0.8178], ["O", 0.0687, 0.5419, 0.8506], ["O", 0.6548, 0.2036, 0.8166], ["Ca", 0.591, 0.3553, 0.8288], ["O", 0.6578, 0.5663, 0.6815], ["O", 0.0631, 0.2324, 0.8032], ["O", 0.9895, 0.4646, 0.9656], ["O", 0.8075, 0.1535, 0.7387], ["Ca", 0.2543, 0.3893, 0.7132], ["Sr", 0.9002, 0.6939, 0.7101], ["Sr", 0.9165, 0.3041, 0.8246], ["O", 0.9574, 0.6828, 0.9066], ["Sr", 0.5963, 0.5298, 0.5978], ["O", 0.1268, 0.8046, 0.579], ["O", 0.2392, 0.6972, 0.6308], ["O", 0.4761, 0.961, 0.5768], ["Sr", 0.4362, 0.4807, 0.9327], ["O", 0.7772, 0.4758, 0.7362], ["O", 0.0055, 0.9239, 0.684], ["Ca", 0.7616, 0.4572, 0.6557], ["O", 0.4497, 0.6706, 0.5727], ["Sr", 0.9915, 0.0297, 0.8355], ["Sr", 0.2378, 0.0308, 0.7155], ["Sr", 0.9724, 0.2115, 0.9409], ["O", 0.7071, 0.4073, 0.5765], ["Ca", 0.172, 0.5468, 0.9402], ["O", 0.8804, 0.3516, 0.6303], ["Ca", 0.3086, 0.9011, 0.6064], ["Ca", 0.2749, 0.5514, 0.6006], ["Sr", 0.4925, 0.8331, 0.9343], ["O", 0.869, 0.7451, 0.7924], ["O", 0.1563, 0.142, 0.7481], ["Sr", 0.9299, 0.5591, 0.5997], ["O", 0.4674, 0.4707, 0.7336], ["Ca", 0.2666, 0.6676, 0.8259], ["O", 0.2061, 0.3739, 0.9612], ["O", 0.7882, 0.1315, 0.5789], ["Sr", 0.9021, 0.3626, 0.712], ["O", 0.0836, 0.9417, 0.8681], ["O", 0.342, 0.9078, 0.6878], ["Ca", 0.2414, 0.1968, 0.6021], ["O", 0.2173, 0.3528, 0.5774], ["O", 0.3425, 0.6063, 0.9087], ["O", 0.3609, 0.201, 0.8351], ["O", 0.9909, 0.0036, 0.9604], ["O", 0.5598, 0.6839, 0.6313], ["O", 0.3097, 0.7301, 0.9661], ["Ca", 0.6742, 0.6685, 0.8208], ["Ca", 0.1032, 0.8027, 0.6578], ["Ca", 0.9929, 0.2717, 0.596], ["O", 0.6608, 0.2453, 0.6839], ["Ca", 0.3915, 0.2943, 0.7623], ["O", 0.6892, 0.7901, 0.9073], ["Ca", 0.0238, 0.2379, 0.7616], ["Ca", 0.4436, 0.7974, 0.6582], ["Sr", 0.1067, 0.4643, 0.6561], ["Ca", 0.7978, 0.816, 0.9443], ["Ca", 0.4387, 0.1344, 0.6578]]}, "definitions": "The barrier for holes is the channel's valence edge less the insulator's, and that for electrons is the insulator's conduction edge less the channel's. By our own rule, the glass's valence edge passes over one filled level for every 20 anions, which in oxides usually puts it 0.2 to 0.7 eV under the highest, and with nitrogen can put it further. Its conduction edge passes over up to as many empty levels that are spread over fewer than ten atoms.", "notes_on_the_results": {"caveats": ["Half or more of this design's stacks partly crystallised, so its mean barriers aren't those of a wholly amorphous insulator."]}, "run_times": ["r²SCAN and HSE06 on the channel's crystal (4 atoms): 11 s on 16 vCPUs (Intel Xeon).", "melt, quench and vibrations of the glass with PET-MAD, 6 runs (110 atoms): 2,472 to 2,746 s each on 4 vCPUs (AMD EPYC).", "r²SCAN relaxation of the glass in the DFT code, 6 runs (110 atoms): 122 to 479 s each on 16 vCPUs (AMD EPYC, Intel Xeon).", "levels of the glass in the DFT code, once with HSE06 and twice with dielectric-dependent PBE0, 6 runs (110 atoms): 373 to 615 s each on 16 vCPUs (AMD EPYC, Intel Xeon).", "melt and quench of the insulator on the channel with PET-MAD, 10 runs (287 atoms): 620 to 2,067 s each on 16 vCPUs (AMD EPYC, Intel Xeon).", "r²SCAN relaxation of the stack in the DFT code, 10 runs (377 atoms): 573 to 1,447 s each on 16 vCPUs (AMD EPYC, Intel Xeon)."]}